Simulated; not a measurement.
{"formula": "ScAuAl", "space_group": "P-62c", "property": "Mössbauer parameters", "of": {"nucleus": "197Au"}, "method": {"name": "r²SCAN", "program": "dft", "known_error": "Those of linear gold(I) were 11 to 38% too small, and those of square-planar gold(III) up to 1.9 mm/s off, most of all where the measured one is near zero."}, "notes": ["Spin–orbit coupling is left out, which can move the gradients at and beside Au. In our tests it moved some heavy elements' by next to nothing, and Bi's in Bi₂Se₃ by over half.", "The line was fitted to shifts from −1.47 to +2.45 mm/s, so one outside that range may be further off."], "caution": "Some of these results are doubtful; see the notes after them.", "values": {"sites": {"Au1": {"isomer_shift_mm_per_s": null, "quadrupole_splitting_mm_per_s": 1.94, "Vzz_1e21_V_per_m2": 18.3, "asymmetry": 0, "Vzz_axis": "along c"}, "Au2": {"isomer_shift_mm_per_s": null, "quadrupole_splitting_mm_per_s": 2.19, "Vzz_1e21_V_per_m2": 20.6, "asymmetry": 0, "Vzz_axis": "along c"}}}, "structure": {"cell": {"a": 7.204, "c": 7.366}, "sites": [["Sc", "6h", 0.0132, 0.4111, 0.25], ["Au", "2b", 0, 0, 0.25], ["Au", "4f", "1/3", "2/3", 0.5185], ["Al", "6g", 0.7408, 0, 0]], "relaxed_in": "r²SCAN", "starting_structure": "a calculated one from the Materials Project"}, "ground_state": {"method": "r²SCAN", "program": "dft", "energy_above_hull_meV_per_atom": 0, "magnetic_order": "none"}, "notes_on_the_results": {"notes": ["The parameters are for atoms at rest. Velocities are for the γ ray of 77.3 keV. The splitting has the sign of eQVzz, for the ground level's tabulated quadrupole moment Q of +547 mb (Stone, IAEA, INDC(NDS)-0833, 2021). A site's number counts its element's sites in the structure's order.", "At Au1 the isomer shift comes out as +5.82 mm/s.", "At Au1, a coarser mesh of k-points changes the quadrupole splitting by 0.14 mm/s.", "At Au2 the isomer shift comes out as +5.64 mm/s.", "By Löwdin's projections in the DFT code, Au1's d orbitals hold 9.51 electrons, and dxy + dx²−y² − (dxz + dyz)/2 − dz² is +0.01, with z along the axis of Vzz; Au2's d orbitals hold 9.52 electrons, and dxy + dx²−y² − (dxz + dyz)/2 − dz² is −0.03, with z along the axis of Vzz. These counts move charge from anions to cations, so they compare only between sites with like neighbours, and to about 0.03 electron. A positive imbalance makes Vzz more positive, but uneven p orbitals, which aren't counted, often outweigh it.", "The isomer shift is against a source in Pt, from the density at the nucleus by a straight line that is fitted to the measured shifts of 12 sites. It misses those by nearly a fifth of their range, so the shift isn't given as a value."]}, "run_times": {"this_property": ["r²SCAN single point with electric field gradients (18 atoms, 9×9×9 k-mesh): 76 s on 4 vCPUs (Intel Xeon).", "r²SCAN single point with electric field gradients on a coarser k-mesh as a check (18 atoms, 7×7×7 k-mesh): 65 s on 4 vCPUs (Intel Xeon).", "r²SCAN single point (18 atoms, 7×7×7 k-mesh): 49 s on 4 vCPUs (AMD EPYC).", "Together these used 13 vCPU-minutes."]}}